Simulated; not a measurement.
{"formula": "Ca2BiInO6", "space_group": "P2_1/c", "property": "spin–orbit splittings at the band edges", "method": {"name": "r²SCAN with spin–orbit coupling", "program": "dft", "known_error": "In our tests on 11 semiconductors with no atom heavier than tellurium, r²SCAN's split-off energies were typically 5% under the measured ones (in Carrier and Wei, arXiv:cond-mat/0403409), while its gaps are usually too narrow, and its spin splittings have had only one test against measurement (Sakano et al., arXiv:1205.3005)."}, "notes": ["The bands, and so the gap, were made self-consistent with spin–orbit coupling, with no atom moved.", "The crystal has an inversion, which with time reversal keeps every level twofold, so no band's spins are split.", "Coordinates of k are in the reciprocal axes of the conventional cell.", "The remaining notes are on the crystal's structure and ground state.", "The gap of an oxide of Zn, Cd, In or tetravalent Sn in r²SCAN is often half the real one."], "structure": {"cell": {"a": 5.609, "b": 5.832, "c": 9.799, "beta": 124.58}, "sites": [["Ca", "4e", 0.2692, 0.0585, 0.752], ["Bi", "2a", 0, 0, 0], ["In", "2d", 0.5, 0, 0.5], ["O", "4e", 0.1275, 0.0522, 0.246], ["O", "4e", 0.2544, 0.7022, 0.0651], ["O", "4e", 0.3628, 0.1935, 0.0591]], "relaxed_in": "r²SCAN", "starting_structure": "a calculated one from the Alexandria database"}, "values": {"r²SCAN_gap_without_the_coupling_eV": 1.9, "r²SCAN_gap_with_the_coupling_eV": 1.91, "valence_top_at": "zone-boundary point k = (0.5, 0.5, −0.5)", "conduction_bottom_at": "Γ", "valence_spin_splitting_meV": 0, "valence_spin_splitting_coefficient_α_eV_Å": 0, "conduction_spin_splitting_meV": 0, "conduction_spin_splitting_coefficient_α_eV_Å": 0}, "ground_state": {"method": "r²SCAN", "program": "dft", "energy_above_hull_meV_per_atom": 0, "magnetic_order": "none"}, "notes_on_the_results": {"notes": ["Without the coupling, neither edge is a threefold level that lies clear of the other bands, so no split-off energy is given."]}, "run_times": {"this_property": ["r²SCAN+SOC single point with band energies (20 atoms, 36 k-points, with a search for the band edges over many further k-points): 17 s on 16 vCPUs (AMD EPYC)."]}}